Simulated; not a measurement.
{"formula": "LiNbO3", "space_group": "R-3c", "property": "Seebeck coefficient against doping and temperature", "of": {"carriers": "holes"}, "method": {"name": "Boltzmann equation at a constant relaxation time, on HSE06's bands with spin–orbit coupling, as our own script fitted them to its levels and r²SCAN's", "program": "The DFT code and BoltzTraP2 26.3.1"}, "notes": ["BoltzTraP2 interpolated the bands from 312 k-points that symmetry leaves distinct, and misses further points near the edges by about 2 meV.", "Each mass is that of one parabolic band with as many holes and the same conductivity or Seebeck coefficient.", "The values without an axis are for grains of all orientations side by side.", "While one sign of carrier conducts, the coefficient depends on how the relaxation time changes with energy, and not on its length. The second set of values has scattering in proportion to the density of states, which in doped crystals missed measurements by more, nearly always falling short, and sometimes had the wrong sign.", "Doping only moves the Fermi level in the static crystal's bands, which is crude at 10²¹ per cm³. Phonon drag and polarons are left out, and whether the crystal can be so doped or so heated isn't calculated.", "The remaining notes are on the crystal's structure and ground state.", "The gap in r²SCAN is typically 20 to 30% too narrow, by our tests."], "caution": "Some of these results are doubtful; see the notes after them.", "structure": {"cell": {"a": 5.185, "c": 13.688}, "sites": [["Li", "6a", 0, 0, 0.25], ["Nb", "6b", 0, 0, 0], ["O", "18e", 0.3784, 0, 0.25]], "relaxed_in": "r²SCAN", "starting_structure": "a calculated one from the Materials Project"}, "values": {"net_doping_per_cm3": [1e+18, 1e+19, 1e+20, 1e+21], "seebeck_coefficient_microvolt_per_K": {"300 K": [733, 535, 338, 156], "600 K": [835, 637, 439, 248], "900 K": [899, 701, 503, 308]}, "seebeck_coefficient_with_scattering_by_density_of_states_microvolt_per_K": {"300 K": [665, 467, 272, 99], "600 K": [768, 570, 372, 183], "900 K": [836, 638, 440, 248]}, "seebeck_coefficient_by_axis_microvolt_per_K": {"a": {"300 K": [726, 527, 331, 149], "600 K": [827, 629, 431, 240], "900 K": [890, 692, 494, 300]}, "c": {"300 K": [748, 550, 353, 168], "600 K": [847, 649, 452, 260], "900 K": [911, 713, 515, 320]}}, "conductivity_over_relaxation_time_1e18_per_ohm_m_s": {"300 K": [0.012, 0.12, 1.1, 9.9], "600 K": [0.0081, 0.081, 0.8, 7.5], "900 K": [0.0065, 0.065, 0.65, 6.3]}, "conductivity_over_relaxation_time_by_axis_1e18_per_ohm_m_s": {"a": {"300 K": [0.011, 0.11, 1.1, 9.4], "600 K": [0.0075, 0.075, 0.74, 6.9], "900 K": [0.0058, 0.058, 0.58, 5.6]}, "c": {"300 K": [0.012, 0.12, 1.2, 11], "600 K": [0.0092, 0.092, 0.92, 8.8], "900 K": [0.0079, 0.079, 0.79, 7.7]}}, "fermi_level_below_the_valence_band_top_eV": {"300 K": [-0.16, -0.1, -0.04, 0.03], "600 K": [-0.38, -0.27, -0.15, -0.02], "900 K": [-0.63, -0.45, -0.27, -0.09]}, "conductivity_mass_in_electron_masses": {"300 K": [2.4, 2.4, 2.5, 2.8], "600 K": [3.5, 3.5, 3.5, 3.7], "900 K": [4.3, 4.3, 4.3, 4.5]}, "seebeck_mass_in_electron_masses": {"300 K": [6.4, 6.4, 6.4, 6.4], "600 K": [7.0, 7.0, 7.1, 7.2], "900 K": [7.7, 7.7, 7.7, 7.8]}, "highest_power_factor_over_relaxation_time_1e10_W_per_m_K2_s": {"300 K": 24, "600 K": 46, "900 K": 60}, "doping_at_that_power_factor_per_cm3": {"300 K": 9e+20, "600 K": 1e+21, "900 K": 1e+21}, "seebeck_coefficient_at_that_power_factor_microvolt_per_K": {"300 K": 167, "600 K": 248, "900 K": 308}, "gap_of_these_bands_eV": 3.94}, "ground_state": {"method": "r²SCAN", "program": "dft", "energy_above_hull_meV_per_atom": 32, "magnetic_order": "none"}, "notes_on_the_results": {"notes": ["The bands are r²SCAN's, corrected by a fit to HSE06's own levels at 51 k-points. Near the edges the fit misses a point that is left out of it by about 4 meV, on average.", "The bands have a gap of 3.94 eV, against a gap of 2.97 eV in r²SCAN with spin–orbit coupling.", "Within 0.3 eV of their top, the valence bands have maxima at a point near k = (0.15, 0.15, 0) (6 valleys), at a point near k = (0.01, 0.08, 0.57) (2 valleys, 0.04 eV lower), at a point near k = (0, 0, 0.64) (2 valleys, 0.10 eV lower), at a point near k = (0.25, 0, 0.29) (6 valleys, 0.12 eV lower) and further off at other points. Here k is in the reciprocal axes of the conventional cell. Valleys with a barrier of under 15 meV between them count as one.", "The highest power factor is sought among the dopings of 10¹⁷ to 10²¹ per cm³ that give the coefficient the carriers' own sign, and leave the Fermi level within 0.5 eV of the gap. At 600 and 900 K it is still rising at one of those limits.", "The remaining notes are on the crystal's structure and ground state.", "The crystal lies 32 meV per atom above another structure of this formula, a measured one (COD 2101175) in space group R3c."], "on_the_method": {"known_error": "In our only tests with gaps over 1 eV in r²SCAN, on three oxides and TiCoSb, whose gaps reach 2.2 eV, it fell short of all 14 measured coefficients, typically by a third."}}, "run_times": {"this_property": ["r²SCAN+SOC single point with band energies, 3 runs (10 atoms, 108 k-points): from 6 s (bands at 44 k-points) to 18 s (bands at 143 k-points) on 16 vCPUs (AMD EPYC), summing to 38 s.", "r²SCAN+SOC single point with band energies, 2 runs (10 atoms, 108 k-points): 8 s (bands at 13 k-points) and 10 s (bands at 10 k-points) on 4 vCPUs (AMD EPYC).", "Gaussian-process model of a hybrid's correction to the bands, 3 runs: 2 to 3 s each on 4 vCPUs (AMD EPYC), summing to 7 s.", "HSE06+SOC single point with band energies, 2 runs (10 atoms, 4×4×4 k-mesh, light settings): 56 s (bands at 21 k-points) and 60 s (bands at 17 k-points) on 16 vCPUs (AMD EPYC).", "BoltzTraP2, band interpolation and Boltzmann transport (10 atoms, 11 bands, 312 irreducible k-points): 8 s on 4 vCPUs (AMD EPYC).", "BoltzTraP2, band interpolation and search for valleys (10 atoms, 11 bands, 312 irreducible k-points): 5 s on 4 vCPUs (AMD EPYC).", "Together these used 44 vCPU-minutes."]}}